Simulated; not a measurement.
{"formula": "YCu6Si2", "space_group": "P4/mmm", "property": "plasma frequency and Fermi velocity", "method": {"name": "r²SCAN", "program": "The DFT code and BoltzTraP2 26.3.1", "known_error": "In our tests on 28 metals, its plasma frequencies missed the measured ones by 13% in the median and were mostly too high, most of all in the magnets Fe and FeSn, at 1.7 and 2.6 times the measured."}, "notes": ["BoltzTraP2 interpolated the bands from 400 irreducible k-points. The sums over the Fermi surface are at 300 K, without spin–orbit coupling. The plasma frequency is Drude's, unscreened. All electrons are taken to have one mean free path λ, which isn't calculated. Correlations that make electrons heavier are left out."], "values": {"plasma_frequency_eV": 5.68, "rms_fermi_velocity_1e5_m_per_s": 7.22, "resistivity_times_mean_free_path_1e-16_ohm_m2": 11.4, "lowest_plasma_frequency_eV": 5.55, "highest_plasma_frequency_eV": 5.94, "resistivity_times_mean_free_path_along_best_axis_1e-16_ohm_m2": 10.8, "resistivity_times_mean_free_path_along_worst_axis_1e-16_ohm_m2": 11.8}, "structure": {"cell": {"a": 4.004, "c": 7.748}, "sites": [["Y", "1a", 0, 0, 0], ["Cu", "1b", 0, 0, 0.5], ["Cu", "1d", 0.5, 0.5, 0.5], ["Cu", "4i", 0, 0.5, 0.3093], ["Si", "2h", 0.5, 0.5, 0.1529]], "relaxed_in": "r²SCAN", "starting_structure": "a calculated one from the Alexandria database"}, "ground_state": {"method": "r²SCAN", "program": "dft", "energy_above_hull_meV_per_atom": 40, "magnetic_order": "none"}, "notes_on_the_results": {"notes": ["The plasma frequency is 5.55 eV in the ab plane and 5.94 along c, with a root mean square of 5.68. On their own k-mesh, these sums have 0.33 states per eV and atom at the Fermi level.", "The resistivity times λ is 11.8 × 10⁻¹⁶ Ω m² in the ab plane and 10.8 along c, with a harmonic mean of 11.4."]}, "run_times": {"this_property": ["r²SCAN single point with band energies, 2 runs (9 atoms, 384 k-points): 17 s (bands at 72 k-points) and 23 s (bands at 160 k-points) on 4 vCPUs (AMD EPYC).", "r²SCAN single point with band energies, 3 runs (9 atoms, 384 k-points): from 11 s (bands at 400 k-points) to 13 s (bands at 320 k-points) on 16 vCPUs (AMD EPYC), summing to 36 s.", "BoltzTraP2, band interpolation and Boltzmann transport, 3 runs (9 atoms, 5 bands): from 10 s (160 irreducible k-points) to 11 s (400 irreducible k-points) on 4 vCPUs (AMD EPYC), summing to 32 s.", "Together these used 14 vCPU-minutes."]}}